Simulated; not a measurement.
{"formula": "Ca2Au7Zn12", "space_group": "P-3", "property": "electric field gradients and quadrupole couplings", "method": {"name": "r²SCAN", "program": "dft", "known_error": "These runs use's own PAW data, which differ from the ground state's."}, "notes": ["The gradients are for atoms at rest. Vzz is the tensor's principal value of largest size. A coupling is the size of eQVzz/h, for the isotope's tabulated quadrupole moment Q (Stone, IAEA, INDC(NDS)-0833, 2021). A site's number counts its element's sites in the structure's order.", "Spin–orbit coupling is left out, which can move the gradients at and beside Au. In our tests it moved some heavy elements' by next to nothing, and Bi's in Bi₂Se₃ by over half."], "caution": "Some of these results are doubtful; see the notes after them.", "values": {"sites": {"Ca": {"Vzz_1e21_V_per_m2": -1.54, "asymmetry": 0.0, "isotope": "43Ca", "quadrupole_coupling_size_MHz": 1.52, "highest_NQR_line_MHz": 0.325}, "Au1": {"Vzz_1e21_V_per_m2": 14.5, "asymmetry": 0.0, "Vzz_axis": "along c", "isotope": "197Au", "quadrupole_coupling_size_MHz": 192, "highest_NQR_line_MHz": 95.8}, "Au2": {"Vzz_1e21_V_per_m2": 9.22, "asymmetry": 0.74, "Vzz_axis": "at 56° to its shortest bond (to Zn)", "isotope": "197Au", "quadrupole_coupling_size_MHz": 122, "highest_NQR_line_MHz": 66.3}, "Zn1": {"Vzz_1e21_V_per_m2": 1.88, "asymmetry": 0.61, "isotope": "67Zn", "quadrupole_coupling_size_MHz": 5.54, "highest_NQR_line_MHz": 1.56}, "Zn2": {"Vzz_1e21_V_per_m2": -3.56, "asymmetry": 0.76, "isotope": "67Zn", "quadrupole_coupling_size_MHz": 10.5, "highest_NQR_line_MHz": 2.89}}}, "structure": {"cell": {"a": 10.392, "c": 4.075}, "sites": [["Ca", "2d", "1/3", "2/3", 0.2517], ["Au", "1a", 0, 0, 0], ["Au", "6g", 0.1271, 0.4127, 0.7479], ["Zn", "6g", 0.0463, 0.613, 0.7523], ["Zn", "6g", 0.1158, 0.8518, 0.2557]], "relaxed_in": "r²SCAN", "starting_structure": "a calculated one from the Alexandria database"}, "ground_state": {"method": "r²SCAN", "program": "dft", "energy_above_hull_meV_per_atom": 31, "magnetic_order": "none"}, "notes_on_the_results": {"notes": ["By Löwdin's projections in the DFT code, Au1's d orbitals hold 9.81 electrons, and dxy + dx²−y² − (dxz + dyz)/2 − dz² is −0.05, with z along the axis of Vzz; Au2's d orbitals hold 9.77 electrons, and dxy + dx²−y² − (dxz + dyz)/2 − dz² is −0.01, with z along the axis of Vzz. These counts move charge from anions to cations, so they compare only between sites with like neighbours, and to about 0.03 electron. A positive imbalance makes Vzz more positive, but uneven p orbitals, which aren't counted, often outweigh it.", "The gradient at Au1 and Au2 is less sure than the known error says. Those of linear gold(I) were 11 to 38% too small, and those of square-planar gold(III) up to 1.9 mm/s off, most of all where the measured one is near zero.", "At Ca, Zn1 and Zn2, a coarser mesh of k-points may change the gradient by up to a quarter, or by 0.04 × 10²¹ V/m² where it is small.", "The remaining notes are on the crystal's structure and ground state.", "The crystal lies 31 meV per atom above another structure of this formula, one built by analogy with a form of Ca₂Au₇Cd₁₂, in space group P-6."]}, "run_times": {"this_property": ["r²SCAN single point with electric field gradients (21 atoms, 468 k-points): 52 s on 16 vCPUs (Intel Xeon).", "r²SCAN single point with electric field gradients on a coarser k-mesh as a check (21 atoms, 300 k-points): 3.5 min on 4 vCPUs (Intel Xeon).", "r²SCAN single point (21 atoms, 300 k-points): 48 s on 16 vCPUs (Intel Xeon).", "Together these used 41 vCPU-minutes."]}}